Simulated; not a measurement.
{"material": "IrO₂ on 3C-SiC(001)", "family": "contacts to silicon carbide", "design": {"semiconductor": "3C-SiC", "face": "(001)", "contact": "IrO2"}, "name": "IrO₂ on 3C-SiC(001)", "semiconductor": "3C-SiC", "semiconductor_face": "(001)", "contact": "IrO2", "contact_structure": "rutile type", "contact_space_group": "P4_2/mnm", "spin": "none, so any magnetic order is left out", "terminating_element": null, "segregated_element": null, "method": "Periodic cells of alternating semiconductor and contact, each with two interfaces and its own orientation of the contact, which takes the strain. The learned potential PET-MAD chose each cell's endings and arrangement. Our DFT code then relaxed all but the semiconductor's middle in r²SCAN (PAW, 480 eV). A barrier joins r²SCAN's Fermi level to the bulk's HSE06 band edges through the electrostatic potential in that middle, with spin–orbit coupling in the valence edge. It and the interface energy are means of the cell's two interfaces. The interface energy is against the bulk semiconductor and the strained contact, whose strain energy is the learned potential's, at the chemical potentials given, which are in the middle of any range that is left free, and against the pure element for any added atoms. That with no reservoir has each cell at the potentials that favour it least, of those that the two crystals allow. A relaxation has settled once its forces are under 0.12 eV/Å and the next step promises under 0.03 eV, or once they are under 0.35 eV/Å and two steps have gained under 0.03 eV.", "check_against_measurements": {"summary": "This method failed its comparison with measurements on such contacts. Against 8 published barriers of cleanly laid or reacted contacts on bare 6H-SiC, it was 0.39 eV off (root mean square), and 0.18 eV too high on average. Seven more, on oxygen-covered 3C-SiC, were 0.71 eV too low. Over all 15, the difference between two contacts was 0.51 eV off, which is worse than the 0.41 eV of predicting none, and had the right sign in only 12 of 23 pairs that differ by 0.2 eV or more. Most compounds, and interface energies, are unchecked. The calculated gaps are 0.11 to 0.14 eV under the measured ones in Hara's thesis (Kyoto University). So these values are this method's, and aren't known to be a real contact's.", "properties": {}}, "notes": ["every interface is clean and at 0 K; the search lets the outer 3 to 4 Å of each crystal mix, which for a reactive metal can take up most or all of the contact, as that may be only 11 Å thick", "the search is short and can miss the lowest arrangement, and the barriers have no image lowering or band bending", "the k-mesh is shifted to leave out the zone's centre, so states at a band's very edge aren't sampled; a negative barrier means that the Fermi level lies in the band, and its size is rough", "VASP supplied the band edges' small steps from the k-mesh to the true extrema, and the spin–orbit shift"], "caution": "Some of these results are doubtful; see the notes after them.", "electron_barrier_eV": 0.64, "hole_barrier_eV": 1.58, "hse06_band_gap_eV": 2.22, "interface_energy_J_per_m2": -3.67, "interface_energy_with_no_reservoir_J_per_m2": -2.16, "values_are": "means over the cells", "cells_without_a_result": 0, "barrier_standard_error_eV": 1.13, "barrier_standard_error_is": "from the difference between a cell's two interfaces", "chemical_potentials_against_the_elements_eV": {"Si": -0.36, "C": -0.36, "Ir": -1.42, "O": -0.71}, "cells": [{"contact_face": "(001)", "contact_strains_percent": [-3.0, -3.0], "area_angstrom2": 37.9, "formula": "C40Ir14O36Si44", "electron_barrier_eV": 0.64, "hole_barrier_eV": 1.58, "interface_energy_J_per_m2": -3.67, "rough_electron_barriers_at_the_semiconductors_upper_and_lower_faces_from_the_field_in_its_middle_eV": [1.77, -0.49], "k_mesh": [4, 4, 1], "largest_force_eV_per_angstrom": 0.19, "relaxation_settled": true, "thickest_mixed_layer_angstrom": 1.8, "contact_atoms": 50, "contact_atoms_over_3.6_angstrom_from_the_semiconductors": 23, "structure_from_the_learned_potential": {"lattice_angstrom": [[6.157, 0.0, 0.0], [0.0, 6.157, 0.0], [-1.519, -1.558, 35.877]], "species": ["Ir", "O", "O", "Ir", "O", "O", "O", "O", "Ir", "Ir", "O", "O", "O", "O", "O", "O", "Si", "Si", "Si", "Si", "C", "C", "C", "C", "Si", "Si", "Si", "Si", "C", "C", "C", "C", "Si", "Si", "Si", "Si", "C", "C", "C", "C", "Si", "Si", "Si", "Si", "C", "C", "C", "C", "Si", "Si", "Si", "Si", "C", "C", "C", "C", "Si", "Si", "Si", "Si", "C", "C", "C", "C", "Si", "Si", "Si", "Si", "C", "C", "C", "C", "Si", "Si", "Si", "Si", "C", "C", "C", "C", "Si", "Si", "Si", "Si", "C", "C", "C", "C", "Si", "Si", "Si", "Si", "C", "C", "C", "C", "Si", "Si", "Ir", "Si", "O", "O", "O", "O", "O", "O", "O", "O", "Ir", "Si", "O", "O", "O", "O", "Ir", "Ir", "O", "O", "O", "O", "Ir", "Ir", "O", "O", "Ir", "Ir", "O", "O", "O", "O", "O", "O", "Ir", "Ir"], "cartesian_positions_angstrom": [[3.068, 3.086, -14.242], [3.082, 1.173, -14.274], [3.096, 5.0, -14.277], [6.08, 0.008, -14.17], [6.055, 1.929, -14.212], [6.05, 4.243, -14.209], [1.141, 6.163, -12.719], [1.961, 3.088, -12.742], [2.999, 6.163, -12.732], [0.094, 3.085, -12.652], [4.876, 0.01, -12.532], [4.442, 3.081, -11.836], [2.938, 1.35, -11.06], [2.94, 4.818, -11.059], [0.132, 1.703, -11.052], [0.131, 4.464, -11.049], [4.596, 1.668, -10.512], [4.596, 4.502, -10.509], [1.54, 1.533, -10.192], [1.54, 4.637, -10.19], [4.644, 6.163, -9.412], [4.591, 3.084, -9.259], [1.584, 3.084, -9.188], [1.5, 6.164, -9.177], [3.134, 6.16, -8.205], [6.092, 0.004, -8.183], [6.127, 3.083, -8.155], [3.118, 3.082, -8.126], [6.137, 1.539, -7.082], [6.137, 4.625, -7.081], [3.098, 4.636, -7.079], [3.098, 1.528, -7.08], [1.539, 1.533, -6.003], [1.539, 4.628, -6.003], [4.618, 4.623, -5.974], [4.618, 1.538, -5.975], [1.537, 0.002, -4.905], [1.54, 3.08, -4.915], [4.619, 0.002, -4.89], [4.616, 3.08, -4.894], [3.079, 3.079, -3.81], [3.079, 0.0, -3.81], [6.157, 3.079, -3.81], [6.157, 0.0, -3.81], [3.079, 4.618, -2.721], [3.079, 1.539, -2.721], [6.157, 4.618, -2.721], [6.157, 1.539, -2.721], [4.618, 1.539, -1.633], [4.618, 4.618, -1.633], [1.539, 1.539, -1.633], [1.539, 4.618, -1.633], [4.618, 3.079, -0.544], [4.618, 0.0, -0.544], [1.539, 3.079, -0.544], [1.539, 0.0, -0.544], [0.0, 0.0, 0.544], [0.0, 3.079, 0.544], [3.079, 0.0, 0.544], [3.079, 3.079, 0.544], [0.0, 1.539, 1.633], [0.0, 4.618, 1.633], [3.079, 1.539, 1.633], [3.079, 4.618, 1.633], [1.539, 4.618, 2.721], [1.539, 1.539, 2.721], [4.618, 4.618, 2.721], [4.618, 1.539, 2.721], [1.539, 0.0, 3.81], [1.539, 3.079, 3.81], [4.618, 0.0, 3.81], [4.618, 3.079, 3.81], [3.079, 3.078, 4.907], [3.079, -0.003, 4.907], [6.158, 3.078, 4.907], [6.158, -0.003, 4.907], [0.005, 1.537, 5.986], [3.074, 1.537, 5.986], [6.154, 4.616, 5.993], [3.083, 4.616, 5.993], [4.618, 1.535, 7.078], [1.54, 4.614, 7.089], [1.54, 1.536, 7.1], [4.618, 4.614, 7.107], [4.619, 0.016, 8.165], [4.619, 3.053, 8.165], [1.54, 3.085, 8.169], [1.54, 6.143, 8.168], [6.157, 0.009, 9.284], [3.081, 3.059, 9.284], [3.081, 0.009, 9.283], [6.156, 3.059, 9.285], [3.169, 4.612, 10.321], [6.068, 4.613, 10.322], [2.987, 1.533, 10.383], [0.089, 1.534, 10.383], [1.54, 4.61, 11.101], [4.616, 1.532, 11.154], [4.619, 4.61, 11.942], [1.536, 1.532, 12.043], [1.544, 3.293, 12.118], [1.539, 5.927, 12.12], [4.618, 0.402, 12.333], [4.617, 2.659, 12.337], [0.328, 1.532, 13.527], [2.755, 1.529, 13.53], [3.44, 4.612, 13.609], [5.794, 4.609, 13.611], [1.539, 4.611, 13.709], [4.616, 1.531, 13.732], [4.621, 0.412, 15.087], [4.618, 2.648, 15.087], [1.543, 3.427, 15.224], [1.535, 5.792, 15.225], [4.616, 4.609, 15.159], [1.542, 1.532, 15.142], [5.773, 4.606, 16.795], [2.712, 1.528, 16.76], [3.455, 4.614, 16.792], [0.38, 1.535, 16.765], [1.536, 4.609, 16.816], [4.627, 1.531, 16.764], [4.641, 0.372, 18.403], [1.53, 3.441, 18.401], [4.607, 4.608, 18.414], [1.558, 1.53, 18.383], [4.632, 2.687, 18.404], [1.519, 5.775, 18.402], [5.748, 4.605, 20.05], [2.725, 1.524, 19.984], [3.428, 4.612, 20.016], [0.4, 1.537, 20.018], [1.516, 4.608, 19.999], [4.627, 1.529, 20.024]]}, "structure_relaxed_in_r2scan": {"lattice_angstrom": [[6.157, 0.0, 0.0], [0.0, 6.157, 0.0], [-1.561, -1.524, 35.849]], "species": ["Ir", "O", "O", "Ir", "O", "O", "O", "O", "Ir", "Ir", "O", "O", "O", "O", "O", "O", "Si", "Si", "Si", "Si", "C", "C", "C", "C", "Si", "Si", "Si", "Si", "C", "C", "C", "C", "Si", "Si", "Si", "Si", "C", "C", "C", "C", "Si", "Si", "Si", "Si", "C", "C", "C", "C", "Si", "Si", "Si", "Si", "C", "C", "C", "C", "Si", "Si", "Si", "Si", "C", "C", "C", "C", "Si", "Si", "Si", "Si", "C", "C", "C", "C", "Si", "Si", "Si", "Si", "C", "C", "C", "C", "Si", "Si", "Si", "Si", "C", "C", "C", "C", "Si", "Si", "Si", "Si", "C", "C", "C", "C", "Si", "Si", "Ir", "Si", "O", "O", "O", "O", "O", "O", "O", "O", "Ir", "Si", "O", "O", "O", "O", "Ir", "Ir", "O", "O", "O", "O", "Ir", "Ir", "O", "O", "Ir", "Ir", "O", "O", "O", "O", "O", "O", "Ir", "Ir"], "cartesian_positions_angstrom": [[3.112, 3.061, -14.127], [3.101, 1.151, -14.225], [3.117, 4.975, -14.222], [6.159, -0.011, -14.13], [6.175, 1.902, -14.234], [6.159, 4.233, -14.235], [1.194, 6.138, -12.599], [1.916, 3.076, -12.617], [3.072, 6.143, -12.705], [0.035, 3.069, -12.714], [4.956, -0.009, -12.538], [4.31, 3.04, -12.526], [3.046, 1.362, -11.048], [3.064, 4.779, -11.044], [0.03, 1.715, -11.047], [0.027, 4.438, -11.048], [4.614, 1.545, -10.384], [4.626, 4.625, -10.359], [1.538, 1.535, -10.298], [1.542, 4.617, -10.304], [4.658, 6.165, -9.299], [4.583, 3.08, -9.302], [1.577, 3.078, -9.262], [1.505, 6.154, -9.26], [3.09, 6.16, -8.19], [6.15, 0.001, -8.159], [6.148, 3.078, -8.191], [3.09, 3.077, -8.162], [6.153, 1.547, -7.094], [6.152, 4.611, -7.095], [3.085, 4.625, -7.097], [3.084, 1.534, -7.092], [1.539, 1.54, -5.994], [1.54, 4.618, -5.996], [4.618, 4.617, -5.989], [4.619, 1.54, -5.988], [1.538, 0.0, -4.914], [1.541, 3.08, -4.914], [4.619, -0.0, -4.91], [4.616, 3.079, -4.909], [3.079, 3.079, -3.81], [3.079, 0.0, -3.81], [6.157, 3.079, -3.81], [6.157, 0.0, -3.81], [3.079, 4.618, -2.721], [3.079, 1.539, -2.721], [6.157, 4.618, -2.721], [6.157, 1.539, -2.721], [4.618, 1.539, -1.633], [4.618, 4.618, -1.633], [1.539, 1.539, -1.633], [1.539, 4.618, -1.633], [4.618, 3.079, -0.544], [4.618, 0.0, -0.544], [1.539, 3.079, -0.544], [1.539, 0.0, -0.544], [0.0, 0.0, 0.544], [0.0, 3.079, 0.544], [3.079, 0.0, 0.544], [3.079, 3.079, 0.544], [0.0, 1.539, 1.633], [0.0, 4.618, 1.633], [3.079, 1.539, 1.633], [3.079, 4.618, 1.633], [1.539, 4.618, 2.721], [1.539, 1.539, 2.721], [4.618, 4.618, 2.721], [4.618, 1.539, 2.721], [1.539, 0.0, 3.81], [1.539, 3.079, 3.81], [4.618, 0.0, 3.81], [4.618, 3.079, 3.81], [3.079, 3.081, 4.912], [3.079, -0.003, 4.912], [6.157, 3.08, 4.912], [6.157, -0.002, 4.912], [0.003, 1.539, 5.987], [3.076, 1.539, 5.987], [6.156, 4.618, 5.999], [3.08, 4.618, 5.999], [4.618, 1.539, 7.08], [1.539, 4.617, 7.098], [1.54, 1.539, 7.096], [4.618, 4.617, 7.11], [4.618, 0.026, 8.175], [4.618, 3.05, 8.176], [1.539, 3.083, 8.177], [1.539, 6.151, 8.176], [6.155, 0.01, 9.283], [3.081, 3.067, 9.284], [3.081, 0.01, 9.283], [6.155, 3.067, 9.285], [3.157, 4.618, 10.33], [6.079, 4.618, 10.331], [2.99, 1.538, 10.409], [0.089, 1.537, 10.409], [1.54, 4.619, 11.114], [4.618, 1.539, 11.181], [4.618, 4.618, 11.98], [1.54, 1.541, 11.961], [1.541, 3.309, 12.159], [1.538, 5.93, 12.158], [4.62, 0.411, 12.372], [4.616, 2.667, 12.373], [0.306, 1.539, 13.58], [2.773, 1.546, 13.58], [3.432, 4.618, 13.659], [5.804, 4.618, 13.659], [1.54, 4.619, 13.739], [4.62, 1.539, 13.765], [4.62, 0.42, 15.126], [4.617, 2.66, 15.125], [1.541, 3.436, 15.256], [1.538, 5.802, 15.256], [4.617, 4.619, 15.19], [1.54, 1.541, 15.167], [5.77, 4.618, 16.819], [2.701, 1.539, 16.796], [3.462, 4.621, 16.817], [0.381, 1.542, 16.798], [1.538, 4.619, 16.845], [4.619, 1.541, 16.784], [4.623, 0.386, 18.416], [1.538, 3.459, 18.43], [4.612, 4.62, 18.436], [1.544, 1.54, 18.426], [4.617, 2.696, 18.415], [1.531, 5.778, 18.43], [5.755, 4.616, 20.056], [2.699, 1.535, 20.042], [3.454, 4.623, 20.047], [0.399, 1.547, 20.046], [1.528, 4.618, 20.017], [4.625, 1.542, 19.999]]}}], "notes_on_the_results": {"notes": ["at electron barriers under 0.02 eV the Fermi level is inside r²SCAN's own conduction band, whose electrons may hold the barrier up", "at hole barriers under 0.49 eV the Fermi level is inside r²SCAN's own valence band, whose holes may hold the barrier up", "in its cell the two crystals have mixed, so the interface isn't abrupt: the barrier there is that of the mixed layer found, and not of the contact's own crystal and face, and the interface energy includes the heat of that reaction, as far as this thin cell and short search let it go", "the search could add or remove atoms at the chemical potentials given, as if from a reservoir, and the interface energy includes what that gained; had the two crystals been their only source, with pure elements left over, the same cells would give −2.16 J/m², or less if those elements reacted in turn"]}, "run_times": ["structure search with the learned potential PET-MAD, 4 runs (134 to 196 atoms): 794 to 1,386 s each on 16 vCPUs (AMD EPYC).", "r²SCAN relaxation in our DFT code (134 atoms): 325 s on 16 vCPUs (AMD EPYC).", "r²SCAN single point in our DFT code (134 atoms): 167 s on 16 vCPUs (AMD EPYC)."]}